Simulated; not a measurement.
{"formula": "Ca3MgAl", "space_group": "Cmcm", "property": "orbital make-up of the electronic states", "method": {"name": "r²SCAN, with Löwdin's projections of the states", "program": "our DFT code", "known_error": "In our tests on 61 crystals, our DFT code and VASP agreed within 0.05 eV on a centre and 1 point on a share nine times in ten, but another choice of orbitals often changes a share by 10 to 60% of itself, and typically moves a centre by 0.1 eV, or by 0.3 for an early metal's d and 0.7 for a metal's p."}, "notes": ["Our DFT code projects the states on free atoms' orbitals, made orthogonal by Löwdin's method, and our own script averages over energy, so counts and shares are approximate.", "A shell's centre is the mean energy of the middle 80% of its filled states, over all its element's atoms, and its marks are the means around their 10% and 90% points. Its count includes its share of the bonds, so a formally empty shell has one too.", "Energies are from the Fermi level, and states are counted down to −17 eV. A shell may have gaps between its marks, so its centre is a mean and needn't be a level. Weight in a distant band can pull a mark far out, and the centre too.", "Densities of states are of both spins, and are converged to about 5%, except beside narrow peaks and in dips. Those at the Fermi level are averaged over about 0.1 eV, so beside a steep edge they take in its tail.", "The rest of the states lies in shells that aren't named, such as most elements' outer s, or in no orbital, as between the atoms. Most metals' empty p shells aren't projected on, so their neighbours' counts and shares take in part of that weight.", "The empty d shell of Ca is projected on for the shares, and not for the counts.", "The d shell of Ca is wide enough to take in part of the neighbours' states, so its weight at the Fermi level can be too high."], "values": {"filled_shells": {"Al 3p": {"electrons_per_atom": 3.6, "centre_eV": -1.2, "lower_mark_eV": -2.9, "upper_mark_eV": -0.3}}, "states_at_the_fermi_level_per_eV_per_atom": 0.66, "mean_states_per_eV_per_atom_in_ranges_from_the_fermi_level": {"−1.5 to 0 eV": 0.69, "−0.3 to 0 eV": 0.71, "0 to 0.3 eV": 0.47, "0 to 1.5 eV": 0.68}, "shares_at_the_fermi_level_percent": {"Ca 3d": 52, "Al 3p": 23, "the rest": 25}, "states_at_the_fermi_level_per_eV_per_atom_of_its_element": {"Ca 3d": 0.57, "Al 3p": 0.75}}, "structure": {"cell": {"a": 5.403, "b": 21.139, "c": 5.402}, "sites": [["Ca", "4c", 0, 0.0698, 0.25], ["Ca", "4c", 0, 0.25, 0.25], ["Ca", "4c", 0, 0.4308, 0.25], ["Mg", "4c", 0, 0.6598, 0.25], ["Al", "4c", 0, 0.8398, 0.25]], "relaxed_in": "r²SCAN", "starting_structure": "a calculated one from the Alexandria database"}, "ground_state": {"method": "r²SCAN", "program": "our DFT code", "energy_above_hull_meV_per_atom": 44, "magnetic_order": "none"}, "notes_on_the_results": {"notes": ["Within 1.5 eV of the Fermi level the density of states, per eV and atom and averaged over about 0.1 eV, is highest (1.09) at +1.20 eV. Within 1.5 eV of the Fermi level it is lowest (0.40) at +0.25 eV."]}, "run_times": {"this_property": ["Our DFT code, r²SCAN single point with density of states, 2 runs (10 atoms, 7×7×7 k-mesh, 2,028-point k-mesh for the density of states): 34 to 39 s each on 16 vCPUs (AMD EPYC).", "Of these, the runs added for the analysis of the shells (methods run: r²SCAN) used 9.1 vCPU-minutes.", "Of these, the runs added for the analysis of the Fermi level (methods run: r²SCAN) used 10 vCPU-minutes.", "A calculation may also rest on runs that weren't added for it."]}}